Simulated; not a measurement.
{"formula": "Sr5GeBi2", "space_group": "Pnma", "property": "orbital make-up of the electronic states", "method": {"name": "r²SCAN+rVV10, with Löwdin's projections of the states", "program": "our DFT code", "known_error": "In our tests on 61 crystals, our DFT code and VASP agreed within 0.05 eV on a centre and 1 point on a share nine times in ten, but another choice of orbitals often changes a share by 10 to 60% of itself, and typically moves a centre by 0.1 eV, or by 0.3 for an early metal's d and 0.7 for a metal's p."}, "notes": ["Our DFT code projects the states on free atoms' orbitals, made orthogonal by Löwdin's method, and our own script averages over energy, so counts and shares are approximate.", "A shell's centre is the mean energy of the middle 80% of its filled states, over all its element's atoms, and its marks are the means around their 10% and 90% points. Its count includes its share of the bonds, so a formally empty shell has one too.", "Energies are from the valence-band top, and states are counted down to −17 eV. A shell may have gaps between its marks, so its centre is a mean and needn't be a level. Weight in a distant band can pull a mark far out, and the centre too.", "The shares of the highest filled and the lowest empty state are means over any states that are degenerate with them. Those within 0.3 eV can differ, since a flatter band nearby can outweigh that state.", "The rest of the states lies in shells that aren't named, such as most elements' outer s, or in no orbital, as between the atoms. At the lowest empty state it is so large that the named shells are a poor description. Most metals' empty p shells aren't projected on, so their neighbours' counts and shares take in part of that weight.", "The empty d shell of Sr is projected on for the shares, and not for the counts.", "The d shell of Sr is wide enough to take in part of the neighbours' states, so its weight in the filled states can be too high.", "These states are calculated without spin–orbit coupling, which would split Bi 6p, and could mix or swap the make-up of the band edges.", "The remaining notes are on the crystal's structure and ground state.", "The ground state's band edges weren't searched for again with spin–orbit coupling, so its gap with that may be too wide. The ground state's two gaps alone don't show whether spin–orbit coupling has inverted the bands.", "Without spin–orbit coupling, the gap in r²SCAN+rVV10 of a compound of Pb, Bi or Po can be far wider than the real one, as it is in PbTe and Bi₂Te₃.", "With spin–orbit coupling a gap in r²SCAN+rVV10 is usually too narrow, unless the bands are inverted, so it needn't be nearer the real one than the gap without."], "values": {"filled_shells": {"Ge 4s": {"electrons_per_atom": 1.7, "centre_eV": -6.98, "lower_mark_eV": -7.1, "upper_mark_eV": -6.3}, "Ge 4p": {"electrons_per_atom": 4.4, "centre_eV": -0.57, "lower_mark_eV": -1.6, "upper_mark_eV": -0.2}, "Bi 6s": {"electrons_per_atom": 1.8, "centre_eV": -9.88, "lower_mark_eV": -10.0, "upper_mark_eV": -9.6}, "Bi 6p": {"electrons_per_atom": 4.9, "centre_eV": -1.35, "lower_mark_eV": -2.3, "upper_mark_eV": -0.5}}, "shares_within_0.3_eV_of_the_valence_band_top_percent": {"Ge 4p": 46, "Sr 4d": 31, "Bi 6p": 19, "the rest": 4}, "shares_within_0.3_eV_of_the_conduction_band_bottom_percent": {"Sr 4d": 56, "Bi 6p": 5, "Ge 4p": 5, "Ge 4s": 4, "Bi 6s": 2, "the rest": 29}, "shares_of_the_highest_filled_state_percent": {"Sr 4d": 35, "Ge 4p": 32, "Bi 6p": 31, "the rest": 2}, "shares_of_the_lowest_empty_state_percent": {"Sr 4d": 35, "Ge 4s": 11, "Bi 6s": 8, "Ge 4p": 4, "Bi 6p": 1, "the rest": 41}}, "structure": {"cell": {"a": 13.692, "b": 9.987, "c": 8.565}, "sites": [["Sr", "4c", 0.0003, 0.25, 0.0542], ["Sr", "4c", 0.1936, 0.25, 0.6524], ["Sr", "4c", 0.2859, 0.25, 0.1758], ["Sr", "8d", 0.0807, 0.5256, 0.3299], ["Ge", "4c", 0.0066, 0.25, 0.4458], ["Bi", "8d", 0.1691, 0.0053, 0.9491]], "relaxed_in": "r²SCAN+rVV10", "starting_structure": "a guess, made by putting other elements into another crystal's structure, and relaxing or resizing it with learned potentials"}, "ground_state": {"method": "r²SCAN+rVV10", "program": "our DFT code", "energy_above_hull_meV_per_atom": 0, "magnetic_order": "none"}, "run_times": {"this_property": ["Our DFT code, r²SCAN+rVV10 single point with density of states, 2 runs (32 atoms, 36 k-points, 168-point k-mesh for the density of states): 3.2 to 3.4 min each on 16 vCPUs (AMD EPYC).", "Of these, the runs added for the analysis of the shells (methods run: r²SCAN+rVV10) used 51 vCPU-minutes.", "Of these, the runs added for the analysis of the band edges (methods run: r²SCAN+rVV10) used 54 vCPU-minutes.", "A calculation may also rest on runs that weren't added for it."]}}